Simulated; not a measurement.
{"series": "Core levels after a step on several surfaces: H₂O dissociates at a bond to H", "what_changes": "the surface", "about": "These values are gathered from the members' own records, and the series may have further members that aren't given here. A pair of members is compared in the methods that have both. The methods disagree on it if two put it in opposite orders, each by more than any stated margin, and it's otherwise too close to tell if one is within that margin. Signs are counted likewise. A percentage is null where the mean size is within the margin. Agreement between methods doesn't show that they're right.", "quantities": [{"quantity": "O 1s binding energy from the Fermi level, in eV", "methods_and_checks": ["Plane-wave PAW DFT in VASP 6.6.1, as the difference of total energies with and without a core hole, corrected on a surface for the hole's periodic images. Each functional takes the same structure, which r²SCAN+rVV10 in our DFT code relaxed, mostly from a learned potential's proposal. Each element's binding energies are tied to one measured line, so the functionals' agreement on their size shows little, and it's their changes between members that test them. The runs have a frozen core, and on our test molecules r²SCAN's 2p shifts of Al, Si, P and S were on average 6 to 7% larger than all-electron PySCF's, by up to 0.6 eV, and some metals' were off by as large a share or more. A small shift whose initial- and final-state parts nearly cancel can be off by a larger one. A member with unlike atoms of an element gives the sort that its note names. Unless the quantity names an element, that atom can be of another element from one member to the next, as the one that binds comes first. Outside metals each face has its own zero, its vacuum level, so a change of binding energy between faces includes that of their potentials, and spectra wouldn't show it as it stands. Members can differ in their site and coverage, and their own records have the known errors."], "members": [{"member": "Mo(110), with half a layer of O in threefold hollows (2×1)", "note": "1s of O in OH, bonded to H, and to 3 Mo of the surface", "r²SCAN": 532.12, "RPBE": 532.09, "PBEsol": 532.26}, {"member": "Ru(0001), with a quarter layer of O in hcp hollows (2×2)", "note": "1s of O in OH, bonded to H, and to 2 Ru of the surface", "r²SCAN": 530.77, "RPBE": 530.84, "PBEsol": 530.98}, {"member": "W(110), with half a layer of O in threefold hollows (2×1)", "note": "1s of O in OH, bonded to H, and to 3 W of the surface; its sort is unchecked against measurements", "r²SCAN": 532.44, "RPBE": 532.43, "PBEsol": 532.56}, {"member": "bare Ag(111)", "note": "1s of O in OH, bonded to H, and to 3 Ag of the surface", "r²SCAN": 530.17, "RPBE": 530.17, "PBEsol": 530.27}, {"member": "bare Al(111)", "note": "1s of O in OH, bonded to H, and to 2 Al of the surface; its sort is unchecked against measurements", "r²SCAN": 532.0, "RPBE": 531.92, "PBEsol": 532.06}, {"member": "bare Co(0001)", "note": "1s of O in OH, bonded to H, and to 3 Co of the surface", "r²SCAN": 531.51, "RPBE": 531.57, "PBEsol": 531.72}, {"member": "bare Cu(100)", "note": "1s of O in OH, bonded to H, and to 4 Cu of the surface", "r²SCAN": 531.4, "RPBE": 531.39, "PBEsol": 531.51}, {"member": "bare Cu(110)", "note": "1s of O in OH, bonded to H, and to 2 Cu of the surface", "r²SCAN": 530.45, "RPBE": 530.51, "PBEsol": 530.58}, {"member": "bare Cu(111)", "note": "1s of O in OH, bonded to H, and to 3 Cu of the surface", "r²SCAN": 531.2, "RPBE": 531.21, "PBEsol": 531.32}, {"member": "bare Ir(111)", "note": "1s of O in OH, bonded to H, and to 2 Ir of the surface", "r²SCAN": 530.61, "RPBE": 530.71, "PBEsol": 530.82}, {"member": "bare Pd(111)", "note": "1s of O in OH, bonded to H, and to 3 Pd of the surface", "r²SCAN": 530.51, "RPBE": 530.55, "PBEsol": 530.69}, {"member": "bare Pt(111)", "note": "1s of O in OH, bonded to H, and to 2 Pt of the surface; its own record has a doubt", "r²SCAN": 530.37, "RPBE": 530.46, "PBEsol": 530.56}, {"member": "bare Rh(111)", "note": "1s of O in OH, bonded to H, and to 3 Rh of the surface", "r²SCAN": 531.2, "RPBE": 531.24, "PBEsol": 531.39}, {"member": "bare Ru(0001)", "note": "1s of O in OH, bonded to H, and to 3 Ru of the surface", "r²SCAN": 531.43, "RPBE": 531.46, "PBEsol": 531.62}, {"member": "bare Ti(0001)", "note": "1s of O in OH, bonded to H, and to 3 Ti of the surface; its sort is unchecked against measurements", "r²SCAN": 532.83, "RPBE": 532.71, "PBEsol": 532.84}, {"member": "bare TiN(100)", "note": "1s of O in OH, bonded to H, and to Ti of the surface; its sort is unchecked against measurements", "r²SCAN": 530.71, "RPBE": 530.64, "PBEsol": 530.66}, {"member": "bare W(110)", "note": "1s of O in OH, bonded to H, and to 3 W of the surface; its sort is unchecked against measurements", "r²SCAN": 532.68, "RPBE": 532.66, "PBEsol": 532.79}], "agreement": {"margin": 0.1, "all methods": {"on_each_member's_sign": {"agree": 17, "disagree": 0}, "on_each_pair's_order": {"agree": 123, "disagree": 0, "too_close_to_tell": 13}}, "RPBE against r²SCAN": {"on_each_member's_sign": {"agree": 17, "disagree": 0}, "on_each_pair's_order": {"agree": 125, "disagree": 0, "too_close_to_tell": 11}, "mean_difference": 0.00941, "mean_absolute_difference_as_percent_of_the_mean_size": 0.0, "mean_absolute_difference_in_changes_between_members_as_percent_of_their_mean_size": 7.2}, "PBEsol against r²SCAN": {"on_each_member's_sign": {"agree": 17, "disagree": 0}, "on_each_pair's_order": {"agree": 124, "disagree": 0, "too_close_to_tell": 12}, "mean_difference": 0.131, "mean_absolute_difference_as_percent_of_the_mean_size": 0.0, "mean_absolute_difference_in_changes_between_members_as_percent_of_their_mean_size": 8.3}}}, {"quantity": "shift from the substrate's own line, of a surface atom that the species has changed, in eV", "methods_and_checks": ["Plane-wave PAW DFT in VASP 6.6.1, as the difference of total energies with and without a core hole, corrected on a surface for the hole's periodic images. Each functional takes the same structure, which r²SCAN+rVV10 in our DFT code relaxed, mostly from a learned potential's proposal. Each element's binding energies are tied to one measured line, so the functionals' agreement on their size shows little, and it's their changes between members that test them. The runs have a frozen core, and on our test molecules r²SCAN's 2p shifts of Al, Si, P and S were on average 6 to 7% larger than all-electron PySCF's, by up to 0.6 eV, and some metals' were off by as large a share or more. A small shift whose initial- and final-state parts nearly cancel can be off by a larger one. A member with unlike atoms of an element gives the sort that its note names. Unless the quantity names an element, that atom can be of another element from one member to the next, as the one that binds comes first. Outside metals each face has its own zero, its vacuum level, so a change of binding energy between faces includes that of their potentials, and spectra wouldn't show it as it stands. Members can differ in their site and coverage, and their own records have the known errors."], "members": [{"member": "Mo(110), with half a layer of O in threefold hollows (2×1)", "note": "3d5/2 of surface Mo bonded to O, H and 10 Mo, and to O of the species", "r²SCAN": 0.39, "RPBE": 0.35, "PBEsol": 0.35}, {"member": "Ru(0001), with a quarter layer of O in hcp hollows (2×2)", "note": "3d5/2 of surface Ru bonded to 9 Ru, and to O of the species", "r²SCAN": -0.22, "RPBE": -0.21, "PBEsol": -0.19}, {"member": "W(110), with half a layer of O in threefold hollows (2×1)", "note": "4f7/2 of surface W bonded to O and 10 W, and to O of the species; its sort is unchecked against measurements", "r²SCAN": 0.35}, {"member": "bare Ag(111)", "note": "3d5/2 of surface Ag bonded to 9 Ag, and to O of the species", "r²SCAN": -0.4, "RPBE": -0.38, "PBEsol": -0.38}, {"member": "bare Al(111)", "note": "2p3/2 of surface Al bonded to 8 Al, and to O of the species; its sort is unchecked against measurements", "r²SCAN": 0.54, "RPBE": 0.55, "PBEsol": 0.55}, {"member": "bare Co(0001)", "note": "2p3/2 of surface Co bonded to 9 Co, and to O of the species; its own record has a doubt", "r²SCAN": -0.08, "RPBE": -0.14, "PBEsol": -0.15}, {"member": "bare Cu(100)", "note": "2p3/2 of surface Cu bonded to 8 Cu, and to O of the species", "r²SCAN": -0.42, "RPBE": -0.43, "PBEsol": -0.43}, {"member": "bare Cu(110)", "note": "2p3/2 of surface Cu bonded to 7 Cu, and to O of the species", "r²SCAN": -0.62, "RPBE": -0.61, "PBEsol": -0.61}, {"member": "bare Cu(111)", "note": "2p3/2 of surface Cu bonded to 9 Cu, and to O of the species", "r²SCAN": -0.42, "RPBE": -0.42, "PBEsol": -0.41}, {"member": "bare GaAs(110)", "note": "2p3/2 of surface Ga bonded to 3 As, and to O of the species; its sort is unchecked against measurements", "r²SCAN": -0.22, "HSE06": -0.21, "PBEsol": -0.19}, {"member": "bare Ge(100), with buckled dimers (p(2×2))", "note": "3d5/2 of surface Ge bonded to 3 Ge, and to O of the species", "r²SCAN": 0.58, "HSE06": 0.61, "PBEsol": 0.54}, {"member": "bare InAs(110)", "note": "3d5/2 of surface In bonded to 3 As, and to O of the species; its sort is unchecked against measurements", "r²SCAN": -0.27, "HSE06": -0.26, "PBEsol": -0.23}, {"member": "bare InP(110)", "note": "3d5/2 of surface In bonded to 3 P, and to O of the species; its sort is unchecked against measurements", "r²SCAN": -0.34, "HSE06": -0.33, "PBEsol": -0.3}, {"member": "bare Ir(111)", "note": "4f7/2 of surface Ir bonded to 9 Ir, and to O of the species", "r²SCAN": -0.21, "RPBE": -0.21, "PBEsol": -0.2}, {"member": "bare Pd(111)", "note": "3d5/2 of surface Pd bonded to 9 Pd, and to O of the species", "r²SCAN": -0.12, "RPBE": -0.14, "PBEsol": -0.14}, {"member": "bare Pt(111)", "note": "4f7/2 of surface Pt bonded to 9 Pt, and to O of the species; its own record has a doubt", "r²SCAN": 0.06, "RPBE": 0.01, "PBEsol": 0.01}, {"member": "bare Rh(111)", "note": "3d5/2 of surface Rh bonded to 9 Rh, and to O of the species", "r²SCAN": -0.29, "RPBE": -0.3, "PBEsol": -0.29}, {"member": "bare Ru(0001)", "note": "3d5/2 of surface Ru bonded to 9 Ru, and to O of the species", "r²SCAN": -0.21, "RPBE": -0.2, "PBEsol": -0.18}, {"member": "bare Ti(0001)", "note": "2p3/2 of surface Ti bonded to 9 Ti, and to O of the species; its sort is unchecked against measurements", "r²SCAN": 0.08, "RPBE": 0.08, "PBEsol": 0.08}, {"member": "bare TiN(100)", "note": "2p3/2 of surface Ti bonded to 5 N, and to O of the species; its sort is unchecked against measurements", "r²SCAN": 0.87, "RPBE": 0.76, "PBEsol": 0.74}, {"member": "bare W(110)", "note": "4f7/2 of surface W bonded to 10 W, and to O of the species; its sort is unchecked against measurements", "r²SCAN": -0.12, "RPBE": -0.11, "PBEsol": -0.1}, {"member": "bare rutile TiO₂(110)", "note": "2p3/2 of surface Ti bonded to 5 O, and to O of the species; its own record has a doubt. Its energy was slow to settle, probably as electrons drifted into a level that the hole pulls down, so every functional's value may include some or all of that transfer.", "HSE06": 0.29}, {"member": "bare β-Ga₂O₃(010)", "note": "2p3/2 of surface Ga bonded to 3 O, and to O of the species; the mean of 1 at 0.20 and 1 at 0.76 in r²SCAN; its sort is unchecked against measurements", "r²SCAN": 0.48, "HSE06": 0.48, "PBEsol": 0.5}]}, {"quantity": "O 1s binding energy from the clean face's vacuum level, in eV", "methods_and_checks": ["Plane-wave PAW DFT in VASP 6.6.1, as the difference of total energies with and without a core hole, corrected on a surface for the hole's periodic images. Each functional takes the same structure, which r²SCAN+rVV10 in our DFT code relaxed, mostly from a learned potential's proposal. Each element's binding energies are tied to one measured line, so the functionals' agreement on their size shows little, and it's their changes between members that test them. The runs have a frozen core, and on our test molecules r²SCAN's 2p shifts of Al, Si, P and S were on average 6 to 7% larger than all-electron PySCF's, by up to 0.6 eV, and some metals' were off by as large a share or more. A small shift whose initial- and final-state parts nearly cancel can be off by a larger one. A member with unlike atoms of an element gives the sort that its note names. Unless the quantity names an element, that atom can be of another element from one member to the next, as the one that binds comes first. Outside metals each face has its own zero, its vacuum level, so a change of binding energy between faces includes that of their potentials, and spectra wouldn't show it as it stands. Members can differ in their site and coverage, and their own records have the known errors."], "members": [{"member": "bare GaAs(110)", "note": "1s of O in OH, bonded to H, and to Ga of the surface; its sort is unchecked against measurements", "r²SCAN": 535.15, "HSE06": 535.06, "PBEsol": 535.2}, {"member": "bare Ge(100), with buckled dimers (p(2×2))", "note": "1s of O in OH, bonded to H, and to Ge of the surface", "r²SCAN": 536.07, "HSE06": 536.0, "PBEsol": 536.06}, {"member": "bare InAs(110)", "note": "1s of O in OH, bonded to H, and to In of the surface; its sort is unchecked against measurements", "r²SCAN": 534.47, "HSE06": 534.37, "PBEsol": 534.54}, {"member": "bare InP(110)", "note": "1s of O in OH, bonded to H, and to In of the surface; its sort is unchecked against measurements", "r²SCAN": 534.61, "HSE06": 534.51, "PBEsol": 534.68}, {"member": "bare rutile TiO₂(110)", "note": "1s of O in OH, bonded to H, and to Ti of the surface", "r²SCAN": 537.06, "HSE06": 537.11, "PBEsol": 537.04}, {"member": "bare β-Ga₂O₃(010)", "note": "1s of O in OH, bonded to H, and to 2 Ga of the surface; its sort is unchecked against measurements", "r²SCAN": 538.3, "HSE06": 538.29, "PBEsol": 538.29}], "agreement": {"margin": 0.1, "all methods": {"on_each_member's_sign": {"agree": 6, "disagree": 0}, "on_each_pair's_order": {"agree": 15, "disagree": 0}}, "HSE06 against r²SCAN": {"on_each_member's_sign": {"agree": 6, "disagree": 0}, "on_each_pair's_order": {"agree": 15, "disagree": 0}, "mean_difference": -0.0533, "mean_absolute_difference_as_percent_of_the_mean_size": 0.0, "mean_absolute_difference_in_changes_between_members_as_percent_of_their_mean_size": 3.8}, "PBEsol against r²SCAN": {"on_each_member's_sign": {"agree": 6, "disagree": 0}, "on_each_pair's_order": {"agree": 15, "disagree": 0}, "mean_difference": 0.025, "mean_absolute_difference_as_percent_of_the_mean_size": 0.0, "mean_absolute_difference_in_changes_between_members_as_percent_of_their_mean_size": 2.7}}}]}